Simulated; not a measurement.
{"formula": "Ca2Ti6O11N2", "space_group": "Cm", "property": "orbital make-up of the electronic states", "method": {"name": "r²SCAN, with Löwdin's projections of the states", "program": "our DFT code", "known_error": "In our tests on 61 crystals, our DFT code and VASP agreed within 0.05 eV on a centre and 1 point on a share nine times in ten, but another choice of orbitals often changes a share by 10 to 60% of itself, and typically moves a centre by 0.1 eV, or by 0.3 for an early metal's d and 0.7 for a metal's p."}, "notes": ["Our DFT code projects the states on free atoms' orbitals, made orthogonal by Löwdin's method, and our own script averages over energy, so counts and shares are approximate.", "A shell's centre is the mean energy of the middle 80% of its filled states, over all its element's atoms, and its marks are the means around their 10% and 90% points. Its count includes its share of the bonds, so a formally empty shell has one too.", "What a shell has below the lowest energy that is counted, as in the 2s bands of N, O and F, is left out, so its count can be short.", "Energies are from the valence-band top, and states are counted down to −12 eV. A shell may have gaps between its marks, so its centre is a mean and needn't be a level. Weight in a distant band can pull a mark far out, and the centre too.", "The shares of the highest filled and the lowest empty state are means over any states that are degenerate with them. Those within 0.3 eV can differ, since a flatter band nearby can outweigh that state.", "The rest of the states lies in shells that aren't named, such as most elements' outer s, or in no orbital, as between the atoms. Most metals' empty p shells aren't projected on, so their neighbours' counts and shares take in part of that weight.", "The empty d shell of Ca is projected on for the shares, and not for the counts.", "The d shell of Ca is wide enough to take in part of the neighbours' states, so its weight in the filled states can be too high.", "The remaining notes are on the crystal's structure and ground state.", "The gap in r²SCAN is typically 20 to 30% too narrow, by our tests."], "caution": "The crystal's structure or ground state is in some doubt; see the notes after the results.", "values": {"filled_shells": {"Ti 3d": {"electrons_per_atom": 2.0, "centre_eV": -3.66, "lower_mark_eV": -5.1, "upper_mark_eV": -1.6}, "O 2p": {"electrons_per_atom": 5.0, "centre_eV": -3.21, "lower_mark_eV": -5.0, "upper_mark_eV": -1.6}, "N 2p": {"electrons_per_atom": 4.1, "centre_eV": -2.05, "lower_mark_eV": -4.2, "upper_mark_eV": -0.4}}, "shares_within_0.3_eV_of_the_valence_band_top_percent": {"N 2p": 71, "O 2p": 14, "Ti 3d": 11, "Ca 3d": 1, "the rest": 3}, "shares_within_0.3_eV_of_the_conduction_band_bottom_percent": {"Ti 3d": 89, "O 2p": 5, "N 2p": 4, "Ca 3d": 1, "the rest": 1}, "shares_of_the_highest_filled_state_percent": {"N 2p": 74, "O 2p": 14, "Ti 3d": 8, "Ca 3d": 1, "the rest": 3}, "shares_of_the_lowest_empty_state_percent": {"Ti 3d": 91, "O 2p": 4, "N 2p": 4, "Ca 3d": 1, "the rest": 1}}, "structure": {"cell": {"a": 14.661, "b": 3.775, "c": 9.388, "beta": 100.9}, "sites": [["Ca", "2a", 0, 0, 0], ["Ca", "2a", 0.0892, 0, 0.5492], ["Ti", "2a", 0.3126, 0, 0.0706], ["Ti", "2a", 0.3659, 0, 0.4014], ["Ti", "2a", 0.4115, 0, 0.7241], ["Ti", "2a", 0.66, 0, 0.8961], ["Ti", "2a", 0.6923, 0, 0.2547], ["Ti", "2a", 0.7743, 0, 0.5946], ["O", "2a", 0.1782, 0, 0.9318], ["O", "2a", 0.232, 0, 0.2485], ["O", "2a", 0.3848, 0, 0.939], ["O", "2a", 0.4098, 0, 0.2272], ["O", "2a", 0.4727, 0, 0.5437], ["O", "2a", 0.5361, 0, 0.8368], ["O", "2a", 0.5957, 0, 0.1082], ["O", "2a", 0.6475, 0, 0.4215], ["O", "2a", 0.6784, 0, 0.7071], ["O", "2a", 0.7762, 0, 0.0663], ["O", "2a", 0.8329, 0, 0.3979], ["N", "2a", 0.2917, 0, 0.5701], ["N", "2a", 0.8865, 0, 0.7345]], "relaxed_in": "r²SCAN", "starting_structure": "a calculated one from the Alexandria database"}, "ground_state": {"method": "r²SCAN", "program": "our DFT code", "energy_above_hull_meV_per_atom": 69, "magnetic_order": "none"}, "notes_on_the_results": {"notes": ["The remaining notes are on the crystal's structure and ground state.", "Learned potentials relaxed some other structures of this formula and put them higher, and DFT didn't calculate them, so one may still be lower."]}, "run_times": {"this_property": ["Our DFT code, r²SCAN single point with density of states, 2 runs (21 atoms, 147 k-points, 1,350-point k-mesh for the density of states): 2.1 to 2.3 min each on 16 vCPUs (AMD EPYC).", "Of these, the runs added for the analysis of the shells (methods run: r²SCAN) used 36 vCPU-minutes.", "Of these, the runs added for the analysis of the band edges (methods run: r²SCAN) used 33 vCPU-minutes.", "A calculation may also rest on runs that weren't added for it."]}}